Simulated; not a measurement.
{"what": "The least recoil energy that knocks GeH₂ off a surface, as in sputtering and in the ion step of plasma atomic layer etching", "surface": "Si₀.₅Ge₀.₅(100)-(2×1), with one H on each dimer atom, then modified (added HCl: 2 in the cell, or 1.6 per nm²)", "kick": "It's given to the group GeH₂, led by its Ge, along the outward normal.", "series": "Other records change the material, its ending, the modifier, its coverage, the kicked atoms or the angle.", "method": "Born–Oppenheimer molecular dynamics in plane-wave PAW DFT, with r²SCAN in VASP, a cutoff of 400 eV and no dipole correction. It has a shifted 2×2 mesh, Gaussian smearing of 0.08 eV, whose free energy it follows, and the PAW files Cl, Ge, H and Si.", "search": "The kicked atoms are given one common velocity, and the rest start still, at 0 K. Velocity Verlet moves them on VASP's forces, with no thermostat and a time step that keeps each move under about 0.1 Å. As bonds stretch, the electrons are solved again from spin-polarised starts, and a lower state is taken. A trial near the threshold then goes back to about where that state became the lower. The energy that it still gains is added to the outward motion of the kicked atoms and their ligands. A trial ends once the leading atom has turned back, or has come clear, with whatever it carries, by 2.5 Å more than the covalent radii's sum and at least 4 Å, or by 0.8 Å less once it's over the whole slab and pulled by under 0.2 eV/Å. One that does neither in 1.6 ps or 700 steps, or that nears the slab's next image, counts as not leaving. One that is clear counts as leaving if it has energy to spare. That is its kinetic energy along the normal, less the binding that remains and the numerical drift of the total energy, of which a hot molecule, or one with atoms that weren't kicked, is charged only its rise's share. The binding comes from the slab and the fragment calculated apart, each neutral and as it stands. Kicks are tried until one that takes it off and one that doesn't lie within 6%. That assumes that a stronger kick never does less, which can fail where the atom runs into others or can take them with it. Where that seemed likely, a weaker kick was tried too.", "limits": "This is one site and one direction, and counts only the first flight. What leaves is taken to be neutral, and the electrons stay in their lowest state that was found. Their total spin is free to change, which a real flight may be too quick for, and would then cost more. There are no vibrations, which would spread the threshold, and no spin–orbit coupling, which would lower it for a heavy open-shell atom. It isn't the ion energy at which sputtering begins, since an ion passes on only part of its energy, and that has to be turned outwards.", "check_against_measurements": "Three thresholds in r²SCAN were checked against electron-beam damage. A threshold's largest part is the energy to free an atom, which was checked by 24 elements' cohesive energies, without zero-point or spin–orbit terms. In r²SCAN those are a mean of 0.36 eV (6%) off, and the differences between elements 0.51 eV (25%), of which 94% have the right sign. The three thresholds meet the marks that were set beforehand, and those differences miss theirs, of 20%. Neither check has a surface of this sort, so it's unchecked.", "slab": "Cl₂Ge₂₈H₂₆Si₂₈, over 122 Å². The slab was cut from the bulk crystal, with 7 atomic layers and an H-capped back. The lowest 2 layers and their H are held. Of the surface before its modification: The alloy is one random arrangement, with each layer half Ge and every dimer Si–Ge, whereas Ge gathers at a real face. The modified layer is the lowest, in r²SCAN+rVV10 in our DFT code, of those that learned potentials proposed after 4,022 trial structures. A plasma leaves a layer that is less ordered, and often thicker. Its lattice is r²SCAN+rVV10's, from our DFT code. Its free atoms were relaxed in r²SCAN in VASP, to a largest force of 0.04 eV/Å.", "threshold_in_r²SCAN": {"eV": 5.63, "between_eV": [5.484, 5.786], "found": "as the middle of those two kicks, to within 2.7%", "the_Ge_leaves_just_above_it_as": "GeH₂", "ratio_to_the_frozen_removal_energy": 1.29}, "the_kicked_atoms": {"about": "In r²SCAN, before the kick. Bonds are judged by distance, up to 1.25 times the covalent radii's sum, but none is counted between a compound's cations, and only one for an H on a non-metal. Bader's charges scatter by about 0.1 e between like atoms, and divide a bond between the host's own atoms unreliably.", "kicked_mass_Da": 74.6, "depth_of_the_Ge_under_the_highest_atom_Å": 1.82, "bonds_to_the_rest_Å": {"Ge–Ge": [2.43], "Ge–Si": [2.39]}, "bonds_within_the_group_Å": {"Ge–H": [1.54, 1.54]}, "Bader_charges_e": {"the_kicked_Ge": 0.47, "the_whole_group": -0.07, "mean_of_the_atoms_that_hold_it": {"Ge": -0.11, "Si": 0.07}}, "the_slab's_gap_on_these_k_points_eV": 1.73}, "frozen_removal_energy": {"about": "The energy to take the kicked atoms far away with every atom frozen, theirs and the slab's, as single points on the r²SCAN structure. The slab and the free atoms are each neutral, and each the lowest that a few starting spins led to. The other methods start from r²SCAN's electronic states, and only rVV10 has long-range dispersion. Nothing relaxes, so it's more than a desorption energy.", "eV": {"r²SCAN": 4.37, "r²SCAN+rVV10": 4.58, "PBEsol": 4.39, "RPBE": 3.52, "HSE06": 4.35}, "the_methods": "agree that it costs energy", "spread_eV": 1.06, "spread_%_of_r²SCAN's": 24.2, "moments_in_r²SCAN_μB": {"free GeH₂": 0, "the slab that is left": 0.0}}, "trials_in_r²SCAN": [{"kick_eV": 5.484, "outcome": "the Ge turned back", "after_fs": 698, "steps_calculated": 325, "highest_rise_of_the_group's_centre_Å": 3.91, "drift_of_the_total_energy_%_of_the_kick": -2.9}, {"kick_eV": 5.786, "outcome": "GeH₂ leaves", "after_fs": 177, "steps_calculated": 89, "highest_rise_of_the_group's_centre_Å": 3.1, "kinetic_energy_along_the_normal_eV": 0.33, "binding_that_remains_eV": 0.08, "spare_eV": 0.25, "drift_of_the_total_energy_%_of_the_kick": 0.1}, {"kick_eV": 6.419, "outcome": "GeH₂ leaves", "after_fs": 174, "steps_calculated": 85, "highest_rise_of_the_group's_centre_Å": 3.84, "kinetic_energy_along_the_normal_eV": 1.07, "binding_that_remains_eV": 0.04, "spare_eV": 1.02, "gained_by_changes_of_spin_state_eV": 0.01, "drift_of_the_total_energy_%_of_the_kick": 0.1}], "the_slowest_flight_that_left": {"about": "In r²SCAN, after the kick of 5.786 eV. The rise, the kinetic energy and the pull are along the normal, for the centre of mass of the kicked atoms with any ligands that hung on them, less any that have broken away. Their moment is that within the PAW spheres, which hold only part of it.", "columns": ["fs", "rise_Å", "kinetic_energy_eV", "the_cell's_potential_energy_eV", "pull_back_eV_per_Å", "moment_μB"], "rows": [[13.99, 0.53, 4.97, 0.78, 2.67, 0.0], [29.39, 1.03, 3.43, 2.09, 3.21, 0.0], [49.17, 1.54, 1.85, 3.38, 2.89, 0.0], [76.61, 2.02, 0.79, 4.17, 1.21, 0.0], [117.66, 2.52, 0.44, 4.76, 0.09, 0.0], [166.52, 3.01, 0.34, 4.53, 0.14, 0.0]], "hardest_pull_eV_per_Å": 3.22, "at_a_rise_of_Å": 1.1, "as_GeH₂_comes_clear": {"angle_from_the_normal_deg": 8, "kinetic_energy_of_its_sideways_motion_eV": 0.01, "kinetic_energy_of_its_rotation_and_vibration_eV": 0.12, "kinetic_energy_of_the_slab_eV": 0.85, "largest_move_of_an_atom_of_the_slab_Å": 0.58}}, "tests_of_the_method": {"The frozen removal energy in r²SCAN on a Γ-centred 3×3 mesh": {"eV": 4.37, "difference_eV": -0.01, "difference_%": -0.1}}, "structure": {"about": "In Å, with atoms counted from 0.", "cell": [[11.067, 0.0, 0.0], [0.0, 11.067, 0.0], [0.0, 0.0, 25.1]], "symbols": ["Si", "Si", "Ge", "Si", "Ge", "Si", "Ge", "Ge", "Ge", "Si", "Ge", "Si", "Si", "Si", "Ge", "Ge", "H", "H", "H", "H", "H", "H", "H", "H", "H", "H", "H", "H", "H", "H", "H", "H", "Si", "Ge", "Ge", "Si", "Ge", "Si", "Si", "Ge", "Si", "Ge", "Si", "Ge", "Si", "Ge", "Ge", "Si", "Ge", "Si", "Si", "Ge", "Si", "Ge", "Ge", "Si", "Ge", "Si", "Si", "Ge", "Ge", "Ge", "Si", "Si", "Si", "Ge", "Si", "Ge", "Si", "Ge", "Si", "Ge", "H", "H", "H", "H", "H", "H", "H", "H", "H", "Cl", "H", "Cl"], "positions": [[8.3, 5.533, 2.959], [0.0, 8.3, 2.959], [8.3, 0.0, 2.959], [0.0, 2.767, 2.959], [2.767, 5.533, 2.959], [5.533, 8.3, 2.959], [2.767, 0.0, 2.959], [5.533, 2.767, 2.959], [9.683, 4.15, 4.343], [1.383, 6.917, 4.343], [9.683, 9.683, 4.343], [1.383, 1.383, 4.343], [4.15, 4.15, 4.343], [6.917, 6.917, 4.343], [4.15, 9.683, 4.343], [6.917, 1.383, 4.343], [7.483, 4.721, 2.046], [9.133, 6.326, 2.044], [0.831, 9.102, 2.049], [10.237, 7.505, 2.044], [7.467, 10.225, 2.018], [9.121, 0.841, 2.006], [10.257, 1.954, 2.036], [0.807, 3.582, 2.037], [3.584, 6.371, 2.0], [1.93, 4.685, 2.029], [6.342, 9.119, 2.042], [4.724, 7.488, 2.036], [1.928, 10.234, 2.017], [3.598, 0.842, 2.015], [6.372, 3.599, 2.017], [4.704, 1.916, 2.021], [0.049, 5.53, 5.699], [2.747, 8.297, 5.746], [11.084, 0.041, 5.763], [2.728, 2.791, 5.673], [5.541, 5.517, 5.719], [8.274, 8.293, 5.679], [5.531, 11.053, 5.716], [8.313, 2.749, 5.781], [1.367, 4.13, 7.085], [4.162, 6.917, 7.177], [1.429, 9.734, 7.109], [4.085, 1.355, 7.037], [6.911, 4.141, 7.098], [9.69, 6.928, 7.026], [6.908, 9.66, 7.117], [9.713, 1.405, 7.179], [2.73, 5.488, 8.548], [5.558, 8.285, 8.57], [2.765, 11.057, 8.511], [5.497, 2.732, 8.429], [8.278, 5.542, 8.357], [11.097, 8.372, 8.433], [8.34, 11.059, 8.552], [0.018, 2.785, 8.498], [4.192, 4.113, 9.95], [6.983, 6.843, 9.826], [4.173, 9.699, 9.853], [6.876, 1.397, 9.919], [9.645, 4.231, 9.835], [1.328, 6.947, 9.924], [9.732, 9.654, 9.903], [1.363, 1.369, 9.832], [6.088, 5.058, 11.089], [8.782, 7.803, 11.1], [5.622, -0.146, 11.226], [7.799, 3.3, 11.135], [10.513, 6.071, 11.107], [2.888, 8.249, 11.25], [-0.124, 11.203, 11.175], [2.63, 2.803, 11.27], [8.175, 3.0, 12.599], [3.858, 7.253, 11.91], [4.914, 0.511, 12.351], [-1.109, 12.174, 11.73], [2.177, 9.019, 12.374], [8.39, 8.122, 12.555], [0.587, 10.59, 12.324], [3.296, 2.031, 12.419], [6.595, -1.113, 11.806], [5.723, 5.546, 13.075], [1.647, 3.811, 11.893], [10.888, 5.603, 13.093]], "held_atoms": [0, 1, 2, 3, 4, 5, 6, 7, 8, 9, 10, 11, 12, 13, 14, 15, 16, 17, 18, 19, 20, 21, 22, 23, 24, 25, 26, 27, 28, 29, 30, 31], "kicked_atoms": [71, 79, 82], "direction_of_the_kick": [0, 0, 1], "moves_of_over_0.2_Å_by_the_end_of_the_trial_at_5.786_eV": {"Ge 48": [0.01, -0.07, 0.22], "Ge 51": [-0.13, 0.08, 0.24], "Ge 56": [-0.35, -0.3, 0.35], "Si 62": [0.11, 0.14, 0.15], "Si 64": [-0.09, -0.12, 0.21], "Si 70": [0.23, 0.17, 0.21], "Ge 71": [0.19, -0.09, 3.11], "H 74": [-0.13, 0.2, -0.01], "H 75": [0.24, 0.13, 0.29], "H 78": [0.28, 0.11, 0.13], "H 79": [-0.71, -0.6, 2.88], "H 80": [-0.06, 0.17, 0.35], "Cl 81": [0.25, 0.11, 0.18], "H 82": [-0.29, -0.58, 2.85]}}, "run_times": ["r²SCAN relaxation in VASP (84 atoms): 218 s on 32 vCPUs (AMD EPYC).", "single point in VASP (r²SCAN), 6 runs (81 to 84 atoms): 76 to 540 s each on 32 vCPUs (AMD EPYC, Intel Xeon).", "single points of a free atom or molecule in VASP, in several spin states (r²SCAN), 3 runs (3 atoms): 52 to 54 s each on 16 vCPUs (AMD EPYC, Intel Xeon).", "a leg of a r²SCAN trajectory in VASP, 5 runs (84 atoms): 243 to 4,580 s each on 32 vCPUs (AMD EPYC, Intel Xeon).", "single points in VASP (r²SCAN, r²SCAN+rVV10, PBEsol, RPBE), 2 runs (81 to 84 atoms): 129 to 319 s each on 32 vCPUs (Intel Xeon).", "single points of a free atom or molecule in VASP, in several spin states (r²SCAN, r²SCAN+rVV10, PBEsol, RPBE) (3 atoms): 81 s on 16 vCPUs (AMD EPYC).", "r²SCAN single point in VASP, with Bader's charges by critic2 (84 atoms): 147 s on 32 vCPUs (Intel Xeon).", "single points in VASP (r²SCAN, HSE06), 2 runs (81 to 84 atoms): 1,269 to 2,761 s each on 32 vCPUs (Intel Xeon).", "single points of a free atom or molecule in VASP, in several spin states (r²SCAN, HSE06) (3 atoms): 84 s on 16 vCPUs (AMD EPYC)."]}